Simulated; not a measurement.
{"formula": "Li3AlN2", "space_group": "Ia-3", "property": "band gap", "method": {"name": "HSE06, without phonons or spin–orbit coupling, but for the values that name the coupling", "program": "dft"}, "values": {"band_gap_eV": 4.15, "gap_type": "direct", "valence_top_at": "Γ", "conduction_bottom_at": "Γ", "least_direct_gap_eV": 4.15, "band_gap_with_spin_orbit_eV": 4.15}, "measured": ["Measured: band gap 4.4 eV (cubic).", "Measured: band gap 4.4 eV (direct)."], "structure": {"cell": {"a": 9.425}, "sites": [["Li", "48e", 0.1112, 0.1515, 0.3757], ["Al", "16c", 0.1154, 0.1154, 0.1154], ["N", "8a", 0, 0, 0], ["N", "24d", 0.217, 0, 0.25]], "relaxed_in": "r²SCAN", "starting_structure": "a measured one from the Crystallography Open Database"}, "ground_state": {"method": "r²SCAN", "program": "dft", "energy_above_hull_meV_per_atom": 0, "band_gap_eV": 3.57, "magnetic_order": "none"}, "notes_on_the_results": {"notes": ["Spin–orbit coupling doesn't change the gap in r²SCAN on this structure, and so is taken not to change HSE06's."], "on_the_method": {"known_error": "In our tests on crystals other than halides to which it gave 4 to 6 eV, HSE06 missed 14 measured band gaps by 0.4 eV on average, nearly always too narrow, and 28 edges of absorption by as much, either way."}}, "run_times": {"this_property": ["HSE06 single point with band energies (48 atoms, 3×3×3 k-mesh, bands at 4 k-points): 30 s on 16 vCPUs (AMD EPYC).", "r²SCAN+SOC single point with band energies (48 atoms, 3×3×3 k-mesh, with a search for the band edges over many further k-points): 15 s on 16 vCPUs (AMD EPYC).", "Together these used 12 vCPU-minutes.", "Of these, the runs added for a study of the band edges with spin–orbit coupling (methods run: r²SCAN+SOC) used 4.0 vCPU-minutes.", "A calculation may also rest on runs that weren't added for it."]}}